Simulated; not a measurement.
{"formula": "Cs2SrH2F2", "space_group": "I4/mmm", "property": "effective masses", "method": {"name": "r²SCAN+rVV10 without spin–orbit coupling or phonons, as the bare bands' conductivity masses, averaged over each edge's carriers at 300 K", "program": "The DFT code and BoltzTraP2 26.3.1", "known_error": "In our tests against HSE06 with spin–orbit coupling, r²SCAN's mean masses were 8% off for the electrons of 12 semiconductors and 13% off for the holes of nine, which were mostly too light."}, "notes": ["A carrier's mass is the harmonic mean over directions.", "The distance to the next band is the least at one k-point, among the states within 0.1 eV of the edge.", "Coordinates of k are in the reciprocal axes of the conventional cell.", "The remaining notes are on the crystal's structure and ground state.", "The gap in r²SCAN+rVV10 is typically 20 to 30% too narrow, by our tests."], "values": {"electron_mass_mₑ": 0.58, "electron_masses_by_direction_mₑ": {"in the ab plane": 0.55, "along c": 0.65}, "electron_density_of_states_mass_mₑ": 0.57, "effective_density_of_conduction_states_at_300_K_per_cm3": 1.1e+19, "conduction_bottom_at": "zone-boundary point k = (0, 0, 1)", "distance_to_the_next_conduction_band_eV": 0.77, "hole_mass_mₑ": 1.8, "hole_masses_by_direction_mₑ": {"in the ab plane": 1.2, "along c": 48}, "hole_density_of_states_mass_mₑ": 8.2, "effective_density_of_valence_states_at_300_K_per_cm3": 5.8e+20, "valence_top_at": "zone-boundary point k = (0.5, 0.5, 0)", "distance_to_the_next_valence_band_eV": 0.0}, "structure": {"cell": {"a": 4.691, "c": 15.056}, "sites": [["Cs", "4e", 0, 0, 0.3479], ["Sr", "2a", 0, 0, 0], ["H", "4c", 0, 0.5, 0], ["F", "4e", 0, 0, 0.1583]], "relaxed_in": "r²SCAN+rVV10", "starting_structure": "a calculated one from the Alexandria database"}, "ground_state": {"method": "r²SCAN+rVV10", "program": "dft", "energy_above_hull_meV_per_atom": 66, "magnetic_order": "none"}, "run_times": {"this_property": ["r²SCAN+rVV10 single point with band energies, 2 runs (7 atoms, 75 k-points): 10 s (bands at 57 k-points) and 11 s (bands at 48 k-points) on 4 vCPUs (Intel Xeon).", "r²SCAN+rVV10 single point with band energies, 4 runs (7 atoms, 75 k-points): from 3 s (bands at 254 k-points) to 12 s (bands at 320 k-points) on 16 vCPUs, summing to 31 s.", "BoltzTraP2, band interpolation and Boltzmann transport (7 atoms, 3 bands, 529 irreducible k-points): 18 s on 4 vCPUs (AMD EPYC).", "Together these used 11 vCPU-minutes."]}}